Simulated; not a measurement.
{"formula": "LaNiIrO6", "space_group": "P312", "property": "altermagnetism and spin splitting", "method": {"name": "r²SCAN+U (U = 2.4 eV on Ni)", "program": "dft", "known_error": "Its classing of a given order agreed with a second analysis for all 137 antiferromagnets in our tests, so it is as sure as the calculated order and structure."}, "notes": ["These values belong to the calculated collinear order, which may well not be the real one, and another order would have others.", "The values leave out spin–orbit coupling.", "The remaining notes are on the crystal's structure and ground state.", "With spin–orbit coupling a gap in r²SCAN+U is usually too narrow, so it needn't be nearer the real one than the gap without.", "The magnetic orders were compared without spin–orbit coupling, which is strong on Ir, and can change which is lowest.", "r²SCAN+U can choose the wrong magnetic order, or give one to a crystal that really has none."], "caution": "The crystal's structure or ground state is in some doubt; see the notes after the results.", "values": {"is_altermagnet": false, "largest_spin_moment_within_a_sphere_μB": 1.04}, "structure": {"cell": {"a": 5.102, "c": 5.193}, "sites": [["La", "1a", 0, 0, 0], ["Ni", "1d", "1/3", "2/3", 0.5], ["Ir", "1f", "2/3", "1/3", 0.5], ["O", "6l", 0.3718, 0.0044, 0.7056]], "relaxed_in": "r²SCAN+U (U = 2.4 eV on Ni)", "starting_structure": "a calculated one from the Alexandria database"}, "ground_state": {"method": "r²SCAN+U", "program": "dft", "energy_above_hull_meV_per_atom": 42, "magnetic_order": "antiferromagnetic", "kind_of_order_is_decided_in_this_method": false}, "notes_on_the_results": {"notes": ["In the calculated order, spins are opposed in 2/3 of the Ir–Ni pairs at 2.95 Å. The real crystal's pattern can be another.", "It isn't an altermagnet, since a translation takes one spin's atoms to the other's, which makes the two spins' bands the same at every k-point. None of the orders that were searched is one.", "The remaining notes are on the crystal's structure and ground state.", "The magnetic order is undecided, since the states that were compared may fill their orbitals differently.", "In its magnetic order, a distortion strains the crystal by up to 1.6% and shifts atoms by up to 0.06 Å, which is averaged out in the structure that is given.", "The crystal has moments on Ir, which has no U, and in our tests on such compounds the gap in r²SCAN+U was typically a third of HSE06's."]}}